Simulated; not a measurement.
{"material": "amorphous Ge₂₀Ag₆Te₇₄", "family": "selector and phase-change alloys", "design": {"base": "Te", "second": "Ag", "second_percent": 6, "third": "Ge", "third_percent": 20, "fourth": null, "fourth_percent": 0}, "nominal_atomic_percent": {"Ag": 6.0, "Ge": 20.0, "Te": 74.0}, "method": "The learned potential PET-MAD-S 1.6 cooled 6 melts of about 100 atoms (starting temperature 900 to 1000 K) at 6.8 to 7.9 K/ps, under 1 GPa and with its pressure corrected to DFT's, to 45% of their starting temperature, and then to 300 K in a few ps. r²SCAN+rVV10 then relaxed each glass's atoms and volume at 0 K. The melts were cooled under a load, which was chosen to bring six trial glasses near their measured densities. So fast a quench leaves more disorder than a real glass has, and the composition may really crystallise or unmix. VASP then calculated the cells in r²SCAN+rVV10 at one k-point, without spin. A cell counts as relaxed if no force is over 0.15 eV/Å. A learned potential proposes how the ions follow a strain or a field, and directions in which it slides are pinned. That can leave one cell's modulus a fifth too high. The moduli are Voigt's averages, an upper bound. Neighbours are counted within 0.4 Å of the sum of their covalent radii but not across four-membered rings, and their means are over the atoms. The mean bond length averages each kind of bond's median. The formation energy is from the elements' crystals and molecules, whose runs had their own cutoff and k-meshes, with no correction. The electrons' responses are plain r²SCAN's. The spectrum is of independent electrons on a finer mesh, with the empty bands raised by HSE06's shift. Tauc's line is fitted where α is 100,000 to 400,000 per cm. The index is at 1550 nm, from that spectrum alone. The index leaves out the defects' absorption, below the Tauc gap or under 0.25 eV in r²SCAN. A nearly gapless cell's index can be a fifth from the others'.", "check_against_measurements": {"summary": "Against measurements on chalcogenide films and glasses, this method's mean error, and its root-mean-square error in a change, were: density 3% low and 4% (32 cases, and 1 with no value); Young's modulus 14% low and 20% (32 cases); index 7% high and 11% (18 cases); dielectric constant κ 4% high and 24% (8 cases, and 2 with no value); Tauc gap 22% low and 29% (27 cases). Over amorphous materials of all sorts, they were 1% high and 2% for 50 bond lengths, and 1% high and 13% for 53 coordination numbers. Between like materials the Tauc gap did no better than predicting no change. There were too few cases to judge dielectric constant κ. No formation energy or thermal conductivity was compared.", "properties": {"density": {"bar": "met", "least_change_taken_as_resolved": "10%"}, "Young's modulus": {"bar": "missed, with an error in a change of 20%, against a bar of 13% and 44% for predicting no change", "least_change_taken_as_resolved": "22%"}, "refractive index": {"bar": "missed, with an error in a change of 11%, against a bar of 3.5% and 22% for predicting no change", "least_change_taken_as_resolved": "13%"}, "mean bond length": {"bar": "missed, with an error in a change of 2.7% among films, against a bar of 2% and 22% for predicting no change", "least_change_taken_as_resolved": "4%"}, "mean coordination number": {"bar": "missed, with an error in a change of 13% (15% among films), against a bar of 10% and 69% for predicting no change", "least_change_taken_as_resolved": "17%"}}, "failed": {"Tauc gap, between like materials": "an error in a change of 29%, against a bar of 9% and 24% for predicting no change"}}, "remarks": ["Tauc's line is fitted to the cells' mean r²SCAN spectrum of independent electrons, raised by that much, where α is 100,000 to 400,000 cm⁻¹."], "density_g_per_cm3": {"mean": 5.825, "standard_error": 0.037, "cells": 6}, "youngs_modulus_gpa": {"mean": 23.369, "standard_error": 0.474, "cells": 6}, "refractive_index": {"mean": 4.86, "standard_error": 0.07, "cells": 4}, "tauc_gap_ev": {"mean": 0.455, "standard_error": 0.092, "cells": 4}, "mean_coordination": {"mean": 2.867, "standard_error": 0.021, "cells": 6}, "mean_bond_length_angstrom": {"mean": 2.782, "standard_error": 0.011, "cells": 6}, "formation_energy_ev_per_atom": {"mean": 0.075, "standard_error": 0.003, "cells": 6}, "reuss_lower_bound_on_youngs_modulus_gpa": 20.667, "neighbours": {"Ag": {"Ag": {"number": 0.167, "median_distance_angstrom": 2.876}, "Ge": {"number": 0.25, "median_distance_angstrom": 2.659}, "Te": {"number": 3.917, "median_distance_angstrom": 2.829}}, "Ge": {"Ag": {"number": 0.075, "median_distance_angstrom": 2.659}, "Ge": {"number": 0.083, "median_distance_angstrom": 2.544}, "Te": {"number": 3.408, "median_distance_angstrom": 2.701}}, "Te": {"Ag": {"number": 0.318, "median_distance_angstrom": 2.829}, "Ge": {"number": 0.921, "median_distance_angstrom": 2.701}, "Te": {"number": 1.32, "median_distance_angstrom": 2.878}}}, "spectrum": {"note": "Near and below the gap it includes the defect states that so fast a quench leaves.", "photon_energy_ev": [0.5, 1.0, 1.5, 2.0, 2.5, 3.0, 3.5], "epsilon_2": [17.136, 11.411, 17.279, 19.706, 18.702, 15.533, 12.428]}, "notes_on_the_results": {"remarks": ["Cell 1 gave no response to a field. Its gap in r²SCAN is under 0.25 eV, which is too narrow for a finite field.", "Cell 2 gave no response to a field. Its gap in r²SCAN is under 0.25 eV, which is too narrow for a finite field.", "Cell 4 gave no response to a field. Its gap in r²SCAN is under 0.25 eV, which is too narrow for a finite field.", "HSE06's highest filled and lowest empty levels at Γ, which may be a defect's, lie 0.28, 0.41, 0.73, 0.26 eV apart in the cells. It puts the six levels on each side of the gap 0.26 eV further apart, on average, than r²SCAN does.", "The cells' own indices are 5.032, 4.968, 4.827, 4.693, and those cells' mean density is 5.785 g/cm³.", "These cells' mean spectrum absorbs at the index's wavelength (α is about 70,000 cm⁻¹), so that figure is the real part."]}, "run_times": ["melt and quench on the learned potential PET-MAD-S 1.6 (with VASP's single points, to correct its pressure), 6 runs (100 atoms): 4,336 to 9,867 s each on 4 vCPUs (AMD EPYC).", "r²SCAN+rVV10 relaxation in VASP, 6 runs (100 atoms): 749 to 1,883 s each on 16 vCPUs (AMD EPYC, Intel Xeon).", "r²SCAN response to a field in VASP, with no result, 3 runs: 76 to 161 s each on 16 vCPUs (AMD EPYC, Intel Xeon).", "r²SCAN+rVV10 elastic constants in VASP, 6 runs (100 atoms): 759 to 2,545 s each on 16 vCPUs (AMD EPYC, Intel Xeon).", "HSE06 levels in VASP, 4 runs (100 atoms): 263 to 311 s each on 16 vCPUs (AMD EPYC, Intel Xeon).", "r²SCAN optical spectrum in VASP, 4 runs (100 atoms): 589 to 1,841 s each on 16 vCPUs (AMD EPYC, Intel Xeon).", "r²SCAN response to a field in VASP (100 atoms): 5,173 s on 16 vCPUs (AMD EPYC).", "r²SCAN+rVV10 force constants in VASP (100 atoms): 1,012 s on 16 vCPUs (AMD EPYC)."]}